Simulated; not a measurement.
{"formula": "Rh14CuZn", "space_group": "P4/mmm", "property": "optical response and colour of a metal", "method": {"name": "r²SCAN", "program": "dft", "known_error": "In our tests on 21 metals, its reflectance near 633 nm missed the measured one by 4 percentage points in the median, but by 19 to 28 in copper, TiN and AuAl₂, and in an earlier test by 38 in VN."}, "notes": ["The spectrum is that of independent particles, without local fields or spin–orbit coupling. The free electrons' damping isn't calculated, but taken as 0.1 eV. The transitions between bands are smeared by 0.1 eV, and their lifetimes, which would smooth peaks and dips, are left out.", "A reflectance is a flat surface's at normal incidence, and the colour is that of its mirror reflection in daylight. They and ε are means over polarisations. The film is free-standing and has that mean ε, and the sunlight is AM1.5G. The sphere is far smaller than the wavelength, and a value for a range is a mean over photon energy.", "The lowest plasmon is taken as the first energy at which ε₁ rises through zero with an ε₂ under 2, or under 5 if that zero is sharp. The strongest peak of energy loss can lie far higher. Over 8 eV ε₁ often grazes zero, so the plasmon can be many eV wide, and another zero could have counted. Its energy hasn't been tested against measurement."], "values": {"unscreened_plasma_energy_of_free_electrons_eV": 5.03, "least_unscreened_plasma_energy_over_polarisations_eV": 4.02, "polarisation_of_plasmon_and_onset": "across c", "lowest_plasmon_eV": 8.73, "interband_onset_eV": null, "reflectance_percent": {"450 nm": 74, "550 nm": 78, "633 nm": 81, "650 nm": 81}, "permittivity_at_633_nm": {"ε1": -34, "ε2": 29}, "interband_ε2": {"0.5 eV": 223, "0.75 eV": 147, "1 eV": 110, "1.25 eV": 72, "1.5 eV": 50, "2 eV": 27, "3 eV": 16, "5 eV": 4.3}, "plasmonic_quality_−ε1/ε2_at_633_nm": 1.2, "colour_CIELAB": {"L*": 91, "a*": 1, "b*": 3, "C*": 4}, "sunlight_absorbed_by_an_opaque_piece_percent": 19, "daylight_through_a_10_nm_film_percent": 12, "width_of_hyperbolic_range_eV": 0.0, "absorption_of_a_small_sphere_in_water_um2_per_um3": {"400 to 700 nm": 7.5, "700 to 1350 nm": 1.4}, "mean_interband_ε2_from_800_to_2500_nm": 112}, "structure": {"cell": {"a": 5.362, "c": 7.572}, "sites": [["Rh", "1a", 0, 0, 0], ["Rh", "1c", 0.5, 0.5, 0], ["Rh", "2e", 0, 0.5, 0.5], ["Rh", "2f", 0, 0.5, 0], ["Rh", "8r", 0.2494, 0.2494, 0.2487], ["Cu", "1b", 0, 0, 0.5], ["Zn", "1d", 0.5, 0.5, 0.5]], "relaxed_in": "r²SCAN", "starting_structure": "a calculated one from the Alexandria database"}, "ground_state": {"method": "r²SCAN", "program": "dft", "energy_above_hull_meV_per_atom": 37, "magnetic_order": "none"}, "notes_on_the_results": {"notes": ["The free electrons' plasma energy is 5.03 eV (5.5 across c and 4.0 along c). The plasmon is given for light polarised across c, where the crystal conducts best. With the transitions between bands, the lowest plasmon lies at 8.73 eV, where that polarisation's ε₁ rises through zero and ε₂, with the free electrons' part, is 1.7.", "For light polarised across c, the ε₂ of the transitions between bands is already over 1 at 0.3 eV, the lowest energy that is looked at, so no onset is given. A clear window, in which it stays under 1 just above the plasmon, is looked for only where the plasmon lies under 5 eV.", "The absorption of a small sphere of it in water has no strong, clear peak between 0.5 and 5 eV, but rises to 97 μm² per μm³ by 5 eV. The sphere's plasmon needs ε₁ near −3.5 and a small ε₂."]}, "run_times": {"this_property": ["r²SCAN single point with independent-particle optics (16 atoms, 256 k-points, 278 bands, k·p interpolation between the k-points): 7.1 min on 4 vCPUs (Intel Xeon)."]}}